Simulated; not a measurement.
{"material": "Si₀.₀₃₁₂₅Ge₀.₉₆₈₇₅/Si₀.₉₆₈₇₅Sn₀.₀₃₁₂₅ on Si₀.₂₅Ge₀.₇₅(001)", "family": "junctions of silicon, germanium and tin", "design": {"substrate": "Si0.25Ge0.75", "face": "001", "first": "Si0.03125Ge0.96875", "second": "Si0.96875Sn0.03125"}, "junction": "Si₀.₀₃₁₂₅Ge₀.₉₆₈₇₅/Si₀.₉₆₈₇₅Sn₀.₀₃₁₂₅ on Si₀.₂₅Ge₀.₇₅(001)", "substrate": "Si0.25Ge0.75", "face": "001", "method": "VASP. Each layer is strained to the substrate's lattice and relaxed in r²SCAN+rVV10. Its band edges are HSE06's, plus the shift that spin–orbit coupling gives the valence edge in r²SCAN. A superlattice of the two, relaxed in r²SCAN, lines them up. An alloy's conduction edge is the centre of its lowest unfolded valley. Its valence edge comes from the centre of its cell's three top levels, split again by the standard three-band formula, with its parents' calculated splitting under this strain and the cell's own strength of spin–orbit coupling.", "check_against_measurements": {"summary": "Against 19 measured junctions on (001), the barrier for holes missed by 0.10 eV on average, which passed narrowly. Most were measured by only one laboratory each, 17 have pure silicon as one side, and only three differ in tin, by up to 10%. The four barriers for electrons all join silicon to alloys with at most 35% germanium, so those in germanium-rich or tin alloys are unchecked, as are junctions of germanium with its tin alloys, the (110) face and the gaps.", "properties": {"barrier for holes": {"bar": "met", "least_change_taken_as_resolved": "0.2 eV"}, "barrier for electrons": {"bar": "missed, with only four measured junctions against the six needed, though those were 0.05 eV off on average", "least_change_taken_as_resolved": "0.2 eV"}}}, "limits": "The atoms are at rest and the interfaces abrupt. Each layer is taken as coherent and uniform, whether or not it could be grown so. This method's gaps are mostly too small, by up to about 0.3 eV in cubic III–V compounds, 0.5 in cubic II–VI ones and 0.9 in ZnO, so it can close a narrow gap that is really open. Against the centre of the top levels in cells of 256 atoms, in r²SCAN without spin–orbit coupling, an alloy's valence edge was mostly within 0.04 eV, but up to 0.12 too low in alloys of very unlike anions, whose highest, partly localised level lay up to 0.18 above it. The small cell also mixes the valleys, so the conduction edge can lie 0.3 eV above the cell's lowest level, and is then uncertain by about 0.1.", "definition": "A barrier is the step in energy that a carrier meets in passing from the first layer into the second, as the mean of the superlattice's two interfaces. For electrons it is the second layer's conduction edge less the first's, and for holes the first layer's valence edge less the second's.", "barriers_eV": {"HSE06": {"electrons": -0.664, "holes": 0.495}, "HSE06 with spin–orbit coupling": {"electrons": -0.664, "holes": 0.584}}, "alignment_as_calculated": "of type II, with electrons in the second layer and holes in the first, whose edges lie 0.07 eV apart (within the method's error of touching)", "first_layer": {"material": "Si0.03125Ge0.96875", "cell": "one special quasirandom structure of 32 atoms", "unstrained_a_by_Vegards_law_A": 5.643, "mean_strain_in_plane_percent": -0.83, "strain_along_growth_axis_percent": 0.6, "mean_tensile_stress_in_plane_GPa": -1.3, "mean_bond_lengths_A": {"Ge–Ge": 2.437, "Si–Ge": 2.401}, "band_gap_eV": {"HSE06": 0.833, "HSE06 with spin–orbit coupling": 0.739}, "HSE06_valleys_above_conduction_edge_eV": {"L": [0.0, 0.0, 0.0, 0.0], "Δ": [0.11, 0.11, 0.24], "Γ": [0.23], "X": [0.29, 0.29, 0.4]}, "splitting_of_top_two_valence_bands_from_its_parents_under_this_strain_eV": 0.071, "small_cells_own_highest_level_above_the_valence_edge_eV": -0.002, "structure_before_relaxing": {"cell_A": [[7.914, 0.0, 0.0], [0.0, 7.914, 0.0], [0.0, 0.0, 11.375]], "symbols": ["Si", "Ge", "Ge", "Ge", "Ge", "Ge", "Ge", "Ge", "Ge", "Ge", "Ge", "Ge", "Ge", "Ge", "Ge", "Ge", "Ge", "Ge", "Ge", "Ge", "Ge", "Ge", "Ge", "Ge", "Ge", "Ge", "Ge", "Ge", "Ge", "Ge", "Ge", "Ge"], "positions_A": [[0.0, 0.0, 0.711], [1.978, 0.0, 2.133], [1.978, 1.978, 3.555], [0.0, 1.978, 4.977], [0.0, 0.0, 6.398], [1.978, 0.0, 7.82], [1.978, 1.978, 9.242], [0.0, 1.978, 10.664], [0.0, 3.957, 0.711], [1.978, 3.957, 2.133], [1.978, 5.935, 3.555], [0.0, 5.935, 4.977], [0.0, 3.957, 6.398], [1.978, 3.957, 7.82], [1.978, 5.935, 9.242], [0.0, 5.935, 10.664], [3.957, 0.0, 0.711], [5.935, 0.0, 2.133], [5.935, 1.978, 3.555], [3.957, 1.978, 4.977], [3.957, 0.0, 6.398], [5.935, 0.0, 7.82], [5.935, 1.978, 9.242], [3.957, 1.978, 10.664], [3.957, 3.957, 0.711], [5.935, 3.957, 2.133], [5.935, 5.935, 3.555], [3.957, 5.935, 4.977], [3.957, 3.957, 6.398], [5.935, 3.957, 7.82], [5.935, 5.935, 9.242], [3.957, 5.935, 10.664]]}, "structure_after_relaxing": {"cell_A": [[7.914, 0.0, 0.0], [0.0, 7.914, 0.0], [0.0, 0.0, 11.354]], "symbols": ["Si", "Ge", "Ge", "Ge", "Ge", "Ge", "Ge", "Ge", "Ge", "Ge", "Ge", "Ge", "Ge", "Ge", "Ge", "Ge", "Ge", "Ge", "Ge", "Ge", "Ge", "Ge", "Ge", "Ge", "Ge", "Ge", "Ge", "Ge", "Ge", "Ge", "Ge", "Ge"], "positions_A": [[0.0, 0.0, 0.71], [1.952, 0.0, 2.107], [1.975, 1.974, 3.543], [-0.0, 1.978, 4.967], [-0.0, -0.0, 6.387], [1.978, 0.0, 7.806], [1.974, 1.975, 9.231], [0.0, 1.952, 10.667], [-0.0, 3.957, 0.711], [1.978, 3.957, 2.13], [1.975, 5.94, 3.543], [0.0, 5.936, 4.967], [0.0, 3.957, 6.386], [1.973, 3.957, 7.811], [1.974, 5.939, 9.231], [0.0, 5.962, 10.667], [3.957, -0.0, 0.709], [5.962, 0.0, 2.107], [5.939, 1.974, 3.543], [3.957, 1.973, 4.962], [3.957, 0.0, 6.388], [5.936, 0.0, 7.806], [5.94, 1.975, 9.231], [3.957, 1.978, 10.643], [3.957, 3.957, 0.71], [5.936, 3.957, 2.13], [5.939, 5.94, 3.543], [3.957, 5.941, 4.962], [3.957, 3.957, 6.387], [5.941, 3.957, 7.811], [5.94, 5.939, 9.231], [3.957, 5.936, 10.643]]}}, "second_layer": {"material": "Si0.96875Sn0.03125", "cell": "one special quasirandom structure of 32 atoms", "unstrained_a_by_Vegards_law_A": 5.466, "mean_strain_in_plane_percent": 2.38, "strain_along_growth_axis_percent": -1.86, "mean_tensile_stress_in_plane_GPa": 4.0, "mean_bond_lengths_A": {"Si–Si": 2.381, "Si–Sn": 2.54}, "band_gap_eV": {"HSE06": 0.663, "HSE06 with spin–orbit coupling": 0.659}, "HSE06_valleys_above_conduction_edge_eV": {"Δ": [0.4, 0.4, 0.0], "X": [0.5, 0.5, 0.17], "L": [1.05, 1.05, 1.05, 1.05], "Γ": [2.2]}, "splitting_of_top_two_valence_bands_from_its_parents_under_this_strain_eV": 0.276, "small_cells_own_highest_level_above_the_valence_edge_eV": -0.027, "structure_before_relaxing": {"cell_A": [[7.914, 0.0, 0.0], [0.0, 7.914, 0.0], [0.0, 0.0, 10.693]], "symbols": ["Si", "Si", "Si", "Si", "Si", "Si", "Si", "Si", "Si", "Si", "Si", "Si", "Si", "Si", "Si", "Si", "Si", "Si", "Si", "Si", "Si", "Si", "Si", "Si", "Si", "Si", "Si", "Si", "Si", "Sn", "Si", "Si"], "positions_A": [[0.0, 0.0, 0.668], [1.978, 0.0, 2.005], [1.978, 1.978, 3.342], [0.0, 1.978, 4.678], [0.0, 0.0, 6.015], [1.978, 0.0, 7.352], [1.978, 1.978, 8.688], [0.0, 1.978, 10.025], [0.0, 3.957, 0.668], [1.978, 3.957, 2.005], [1.978, 5.935, 3.342], [0.0, 5.935, 4.678], [0.0, 3.957, 6.015], [1.978, 3.957, 7.352], [1.978, 5.935, 8.688], [0.0, 5.935, 10.025], [3.957, 0.0, 0.668], [5.935, 0.0, 2.005], [5.935, 1.978, 3.342], [3.957, 1.978, 4.678], [3.957, 0.0, 6.015], [5.935, 0.0, 7.352], [5.935, 1.978, 8.688], [3.957, 1.978, 10.025], [3.957, 3.957, 0.668], [5.935, 3.957, 2.005], [5.935, 5.935, 3.342], [3.957, 5.935, 4.678], [3.957, 3.957, 6.015], [5.935, 3.957, 7.352], [5.935, 5.935, 8.688], [3.957, 5.935, 10.025]]}, "structure_after_relaxing": {"cell_A": [[7.914, 0.0, 0.0], [0.0, 7.914, 0.0], [0.0, 0.0, 10.729]], "symbols": ["Si", "Si", "Si", "Si", "Si", "Si", "Si", "Si", "Si", "Si", "Si", "Si", "Si", "Si", "Si", "Si", "Si", "Si", "Si", "Si", "Si", "Si", "Si", "Si", "Si", "Si", "Si", "Si", "Si", "Sn", "Si", "Si"], "positions_A": [[0.019, -0.0, 0.699], [1.978, 0.0, 2.012], [1.978, 1.959, 3.324], [0.02, 1.962, 4.666], [0.004, -0.0, 6.036], [1.978, -0.0, 7.376], [1.978, 1.975, 8.716], [0.016, 1.958, 10.086], [-0.001, 3.957, 0.67], [1.978, 3.957, 2.007], [1.978, 5.955, 3.324], [0.02, 5.952, 4.666], [0.116, 3.957, 5.94], [1.978, 3.957, 7.372], [1.978, 5.939, 8.716], [0.016, 5.956, 10.086], [3.938, -0.0, 0.699], [5.935, -0.0, 2.016], [5.935, 1.98, 3.353], [3.937, 1.962, 4.666], [3.953, 0.0, 6.036], [5.935, 0.0, 7.381], [5.935, 1.862, 8.813], [3.94, 1.958, 10.086], [3.958, 3.957, 0.67], [5.935, 3.957, 2.012], [5.935, 5.934, 3.353], [3.937, 5.952, 4.666], [3.841, 3.957, 5.94], [5.935, 3.957, 7.376], [5.935, 6.051, 8.813], [3.94, 5.956, 10.086]]}}, "superlattice_before_relaxing": {"cell_A": [[7.914, 0.0, 0.0], [0.0, 7.914, 0.0], [0.0, 0.0, 33.125]], "symbols": ["Si", "Ge", "Ge", "Ge", "Ge", "Ge", "Ge", "Ge", "Ge", "Ge", "Ge", "Ge", "Ge", "Ge", "Ge", "Ge", "Ge", "Ge", "Ge", "Ge", "Ge", "Ge", "Ge", "Ge", "Ge", "Ge", "Ge", "Ge", "Ge", "Ge", "Ge", "Ge", "Si", "Ge", "Ge", "Ge", "Ge", "Ge", "Ge", "Ge", "Ge", "Ge", "Ge", "Ge", "Ge", "Ge", "Ge", "Ge", "Si", "Si", "Si", "Si", "Si", "Si", "Si", "Si", "Si", "Si", "Si", "Si", "Si", "Si", "Si", "Si", "Si", "Si", "Si", "Si", "Si", "Si", "Si", "Si", "Si", "Si", "Si", "Si", "Si", "Sn", "Si", "Si", "Si", "Si", "Si", "Si", "Si", "Si", "Si", "Si", "Si", "Si", "Si", "Si", "Si", "Si", "Si", "Si"], "positions_A": [[0.0, 0.0, 0.71], [1.952, 0.0, 2.107], [1.975, 1.974, 3.543], [-0.0, 1.978, 4.967], [7.914, 7.914, 6.387], [1.978, 0.0, 7.806], [1.974, 1.975, 9.231], [-0.0, 1.952, 10.667], [7.914, 3.957, 0.711], [1.978, 3.957, 2.13], [1.975, 5.94, 3.543], [-0.0, 5.936, 4.967], [0.0, 3.957, 6.386], [1.973, 3.957, 7.811], [1.974, 5.939, 9.231], [-0.0, 5.962, 10.667], [3.957, 0.0, 0.709], [5.962, 0.0, 2.107], [5.939, 1.974, 3.543], [3.957, 1.973, 4.962], [3.957, 0.0, 6.388], [5.936, 0.0, 7.806], [5.94, 1.975, 9.231], [3.957, 1.978, 10.643], [3.957, 3.957, 0.71], [5.936, 3.957, 2.13], [5.939, 5.94, 3.543], [3.957, 5.941, 4.962], [3.957, 3.957, 6.387], [5.941, 3.957, 7.811], [5.94, 5.939, 9.231], [3.957, 5.936, 10.643], [0.0, 0.0, 12.064], [1.952, 0.0, 13.461], [1.975, 1.974, 14.897], [-0.0, 1.978, 16.321], [7.914, 3.957, 12.065], [1.978, 3.957, 13.484], [1.975, 5.94, 14.897], [-0.0, 5.936, 16.321], [3.957, 0.0, 12.063], [5.962, 0.0, 13.461], [5.939, 1.974, 14.897], [3.957, 1.973, 16.316], [3.957, 3.957, 12.064], [5.936, 3.957, 13.484], [5.939, 5.94, 14.897], [3.957, 5.941, 16.316], [0.019, 0.0, 17.73], [1.978, 0.0, 19.043], [1.978, 1.959, 20.356], [0.02, 1.962, 21.697], [0.004, 0.0, 23.067], [1.978, 0.0, 24.407], [1.978, 1.975, 25.747], [0.016, 1.958, 27.117], [7.913, 3.957, 17.702], [1.978, 3.957, 19.038], [1.978, 5.955, 20.356], [0.02, 5.952, 21.697], [0.116, 3.957, 22.971], [1.978, 3.957, 24.403], [1.978, 5.939, 25.747], [0.016, 5.956, 27.117], [3.938, 0.0, 17.73], [5.935, 0.0, 19.047], [5.935, 1.98, 20.384], [3.937, 1.962, 21.697], [3.953, 0.0, 23.067], [5.935, 0.0, 24.412], [5.935, 1.862, 25.844], [3.94, 1.958, 27.117], [3.958, 3.957, 17.702], [5.935, 3.957, 19.043], [5.935, 5.934, 20.384], [3.937, 5.952, 21.697], [3.841, 3.957, 22.971], [5.935, 3.957, 24.407], [5.935, 6.051, 25.844], [3.94, 5.956, 27.117], [0.019, 0.0, 28.459], [1.978, 0.0, 29.772], [1.978, 1.959, 31.085], [0.02, 1.962, 32.426], [7.913, 3.957, 28.431], [1.978, 3.957, 29.768], [1.978, 5.955, 31.085], [0.02, 5.952, 32.426], [3.938, 0.0, 28.459], [5.935, 0.0, 29.776], [5.935, 1.98, 31.113], [3.937, 1.962, 32.426], [3.958, 3.957, 28.431], [5.935, 3.957, 29.772], [5.935, 5.934, 31.113], [3.937, 5.952, 32.426]]}, "superlattice_after_relaxing": {"cell_A": [[7.914, 0.0, 0.0], [0.0, 7.914, 0.0], [0.0, 0.0, 33.125]], "symbols": ["Si", "Ge", "Ge", "Ge", "Ge", "Ge", "Ge", "Ge", "Ge", "Ge", "Ge", "Ge", "Ge", "Ge", "Ge", "Ge", "Ge", "Ge", "Ge", "Ge", "Ge", "Ge", "Ge", "Ge", "Ge", "Ge", "Ge", "Ge", "Ge", "Ge", "Ge", "Ge", "Si", "Ge", "Ge", "Ge", "Ge", "Ge", "Ge", "Ge", "Ge", "Ge", "Ge", "Ge", "Ge", "Ge", "Ge", "Ge", "Si", "Si", "Si", "Si", "Si", "Si", "Si", "Si", "Si", "Si", "Si", "Si", "Si", "Si", "Si", "Si", "Si", "Si", "Si", "Si", "Si", "Si", "Si", "Si", "Si", "Si", "Si", "Si", "Si", "Sn", "Si", "Si", "Si", "Si", "Si", "Si", "Si", "Si", "Si", "Si", "Si", "Si", "Si", "Si", "Si", "Si", "Si", "Si"], "positions_A": [[-0.002, 0.0, 0.664], [1.952, 0.0, 2.069], [1.974, 1.972, 3.513], [0.0, 1.977, 4.946], [7.914, 7.914, 6.372], [1.978, -0.0, 7.797], [1.973, 1.974, 9.229], [0.001, 1.95, 10.672], [7.909, 3.957, 0.673], [1.979, 3.957, 2.097], [1.974, 5.942, 3.513], [0.0, 5.937, 4.946], [0.0, 3.957, 6.37], [1.974, 3.957, 7.803], [1.973, 5.94, 9.229], [0.001, 5.964, 10.672], [3.959, 0.0, 0.661], [5.962, 0.0, 2.072], [5.939, 1.972, 3.516], [3.956, 1.973, 4.94], [3.957, 0.0, 6.372], [5.936, -0.0, 7.798], [5.94, 1.974, 9.23], [3.956, 1.977, 10.648], [3.962, 3.957, 0.67], [5.935, 3.957, 2.105], [5.939, 5.942, 3.516], [3.956, 5.941, 4.94], [3.957, 3.957, 6.371], [5.94, 3.957, 7.803], [5.94, 5.94, 9.23], [3.956, 5.936, 10.648], [0.001, -0.0, 12.074], [1.949, -0.0, 13.48], [1.973, 1.974, 14.922], [-0.006, 1.983, 16.356], [7.916, 3.957, 12.072], [1.977, 3.957, 13.502], [1.973, 5.94, 14.922], [-0.006, 5.931, 16.356], [3.956, -0.0, 12.076], [5.964, -0.0, 13.476], [5.941, 1.977, 14.911], [3.963, 1.976, 16.344], [3.955, 3.957, 12.073], [5.936, 3.957, 13.493], [5.941, 5.936, 14.911], [3.963, 5.938, 16.344], [-0.012, -0.0, 17.717], [1.979, -0.0, 19.002], [1.98, 1.948, 20.348], [0.024, 1.958, 21.7], [0.004, -0.0, 23.074], [1.979, -0.0, 24.413], [1.979, 1.975, 25.75], [0.022, 1.955, 27.123], [7.911, 3.957, 17.736], [1.981, 3.957, 19.052], [1.98, 5.966, 20.348], [0.024, 5.956, 21.7], [0.119, 3.957, 22.971], [1.979, 3.957, 24.406], [1.979, 5.939, 25.75], [0.022, 5.959, 27.123], [3.969, -0.0, 17.715], [5.935, -0.0, 19.061], [5.934, 1.978, 20.396], [3.933, 1.957, 21.701], [3.953, -0.0, 23.075], [5.935, -0.0, 24.42], [5.935, 1.86, 25.854], [3.936, 1.957, 27.126], [3.959, 3.957, 17.722], [5.933, 3.957, 19.061], [5.934, 5.936, 20.396], [3.933, 5.957, 21.701], [3.838, 3.957, 22.971], [5.935, 3.957, 24.412], [5.935, 6.054, 25.854], [3.936, 5.957, 27.126], [0.031, 0.0, 28.473], [1.978, 0.0, 29.819], [1.974, 1.986, 31.119], [-0.004, 1.958, 32.444], [7.915, 3.957, 28.427], [1.973, 3.957, 29.771], [1.974, 5.928, 31.119], [-0.004, 5.956, 32.444], [3.926, 0.0, 28.474], [5.936, 0.0, 29.765], [5.94, 1.976, 31.098], [3.961, 1.983, 32.42], [3.956, 3.957, 28.438], [5.941, 3.957, 29.766], [5.94, 5.938, 31.098], [3.961, 5.931, 32.42]]}, "run_times": ["r²SCAN+rVV10 relaxation of a strained layer in VASP, 2 runs (32 atoms): 936 to 2,747 s each on 16 vCPUs (AMD EPYC).", "r²SCAN and HSE06 levels of a strained layer in VASP, 2 runs (32 atoms): 510 to 2,675 s each on 16 vCPUs (AMD EPYC).", "r²SCAN levels of a strained layer, without and with spin–orbit coupling, in VASP, 2 runs (32 atoms): 248 to 1,064 s each on 16 vCPUs (Intel Xeon).", "r²SCAN relaxation of the superlattice in VASP (96 atoms): 690 s on 60 vCPUs (Intel Xeon)."]}